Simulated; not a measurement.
{"formula": "Li4AuTl3", "space_group": "P4/mmm", "property": "optical response and colour of a metal", "method": {"name": "r²SCAN", "program": "dft", "known_error": "In our tests on 21 metals, its reflectance near 633 nm missed the measured one by 4 percentage points in the median, but by 19 to 28 in copper, TiN and AuAl₂, and in an earlier test by 38 in VN."}, "notes": ["The spectrum is that of independent particles, without local fields or spin–orbit coupling. The free electrons' damping isn't calculated, but taken as 0.1 eV. The transitions between bands are smeared by 0.1 eV, and their lifetimes, which would smooth peaks and dips, are left out.", "A reflectance is a flat surface's at normal incidence, and the colour is that of its mirror reflection in daylight. They and ε are means over polarisations. The film is free-standing and has that mean ε, and the sunlight is AM1.5G. The sphere is far smaller than the wavelength, and a value for a range is a mean over photon energy. The dip is the lowest clear local minimum from 390 to 750 nm, and its place is only rough.", "The lowest plasmon is taken as the first energy at which ε₁ rises through zero with an ε₂ under 2, or under 5 if that zero is sharp. The strongest peak of energy loss can lie far higher. Over 8 eV ε₁ often grazes zero, so the plasmon can be many eV wide, and another zero could have counted. Its energy hasn't been tested against measurement."], "structure": {"cell": {"a": 3.361, "c": 13.443}, "sites": [["Li", "2g", 0, 0, 0.1009], ["Li", "2g", 0, 0, 0.3649], ["Au", "1c", 0.5, 0.5, 0], ["Tl", "1d", 0.5, 0.5, 0.5], ["Tl", "2h", 0.5, 0.5, 0.2315]], "relaxed_in": "r²SCAN", "starting_structure": "a calculated one from the Alexandria database"}, "values": {"unscreened_plasma_energy_of_free_electrons_eV": 7.82, "least_unscreened_plasma_energy_over_polarisations_eV": 7.36, "polarisation_of_plasmon_and_onset": "none, as they are those of the mean ε", "lowest_plasmon_eV": 9.46, "interband_onset_eV": null, "reflectance_percent": {"450 nm": 85, "550 nm": 80, "633 nm": 82, "650 nm": 84}, "permittivity_at_633_nm": {"ε1": -20, "ε2": 10}, "dip_in_reflectance": {"wavelength_nm": 580, "reflectance_percent": 78}, "interband_ε2": {"0.5 eV": 107, "0.75 eV": 44, "1 eV": 34, "1.25 eV": 18, "1.5 eV": 13, "2 eV": 9.4, "3 eV": 3.0, "5 eV": 3.1}, "plasmonic_quality_−ε1/ε2_at_633_nm": 2.0, "colour_CIELAB": {"L*": 92, "a*": 0, "b*": -3, "C*": 3}, "sunlight_absorbed_by_an_opaque_piece_percent": 13, "daylight_through_a_10_nm_film_percent": 27, "width_of_hyperbolic_range_eV": 0.0, "absorption_of_a_small_sphere_in_water_um2_per_um3": {"400 to 700 nm": 10, "700 to 1350 nm": 1.4}, "mean_interband_ε2_from_800_to_2500_nm": 37}, "ground_state": {"method": "r²SCAN", "program": "dft", "energy_above_hull_meV_per_atom": 0, "magnetic_order": "none"}, "notes_on_the_results": {"notes": ["The free electrons' plasma energy is 7.82 eV (8.0 across c and 7.4 along c). With the transitions between bands, the lowest plasmon lies at 9.46 eV, where the mean ε₁ rises through zero and ε₂, with the free electrons' part, is 0.97.", "Up to 8 eV, the mean ε₂ of the transitions between bands has a local peak of 3.4 at 5.5 eV. It is already over 1 at 0.3 eV, the lowest energy that is looked at, so no onset is given. A clear window, in which it stays under 1 just above the plasmon, is looked for only where the plasmon lies under 5 eV.", "At 633 nm, depending on the polarisation, it reflects 81% across c and 85% along c, a contrast of 4 points.", "Between 0.5 and 5 eV, a small sphere of it in water absorbs with its most prominent peak at 4.03 eV, where its cross-section for each volume is 229 μm² per μm³ and ε is −3.4 + 1.6i for the polarisation that absorbs most. The sphere's plasmon needs ε₁ near −3.5 and a small ε₂."]}, "run_times": {"this_property": ["r²SCAN single point with independent-particle optics (8 atoms, 392 k-points, 82 bands, k·p interpolation between the k-points): 95 s on 4 vCPUs (Intel Xeon)."]}}